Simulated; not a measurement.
{"formula": "CuAlO2", "space_group": "R-3m", "property": "the electronic and static permittivities, Born charges and optical vibrations at Γ", "method": {"name": "the dielectric response, starting from the crystal as relaxed in r²SCAN", "program": "our DFT code", "run_in": "r²SCAN", "as_run": ["Our DFT code calculated the response to a field and the vibrations at Γ by perturbation theory in r²SCAN, for the relaxed crystal. The k-mesh may be coarse for the vibrations. It wasn't refined further, since a small error in their forces would change the static permittivity by under 4%."], "by_quantity": ["birefringence: r²SCAN, of the electrons alone, at long wavelengths; in size", "refractive index: r²SCAN, of the electrons alone, at long wavelengths"], "in_general": "Perturbation theory gives the electronic permittivity and, except in most magnets, the Born charges. Where it can't take the ground state's functional, another stands in. Harmonic vibrations give the ions' part. Against measurements, r²SCAN's electronic permittivity was typically 5% off (HSE06's 2%), at worst 31% high or 66% low, and the top frequency 3%. Across 120 crystals, r²SCAN's static permittivity was typically 4% off below 20, and 21% above. Our DFT code gives the electrons' response and force constants. A repeat uses VASP. Our own scripts take slopes where runs give only forces or Berry phases, impose symmetry and sum rules, find the modes, and apply Gonze and Lee's formulas."}, "notes": ["Our DFT code calculated the response to a field and the vibrations at Γ by perturbation theory in r²SCAN, for the relaxed crystal. The k-mesh may be coarse for the vibrations. It wasn't refined further, since a small error in their forces would change the static permittivity by under 4%."], "structure": {"cell": {"a": 2.845, "c": 16.943}, "sites": [["Cu", "3a", 0, 0, 0], ["Al", "3b", 0, 0, 0.5], ["O", "6c", 0, 0, 0.1098]], "relaxed_in": "r²SCAN", "starting_structure": "a calculated one from the Materials Project"}, "values": {"electronic_permittivity": 5.25, "static_permittivity": 9.1, "refractive_index": 2.292, "birefringence": 0.358, "lowest_optical_vibration_at_Γ_in_cm⁻¹": 158, "highest_vibration_at_Γ_without_the_longitudinal_shift_in_cm⁻¹": 773, "highest_vibration_at_Γ_with_the_longitudinal_shift_in_cm⁻¹": 881}, "notes_on_the_results": {"notes": ["Electronic permittivity ε∞, with the ions held: 5.78 in the plane of a and b and 4.19 along c, with a mean of 5.25. Well below the gap and above the vibrations, the mean gives a refractive index of 2.292, and the birefringence is 0.358, with the lower index for a field along c.", "Born charges in e, as means over directions: Cu +1.08 (principal values +0.85, +0.85 and +1.52), Al +3.03, O −2.06.", "Static permittivity, with the ions free and the cell held: 10.2 in the plane of a and b and 6.72 along c, with a mean of 9.05. Of the 3.80 that the ions add to the mean, 2.70 comes from the vibration at 507 cm⁻¹ (kinetic energy 51% O and 49% Al) and 0.84 from that at 696 cm⁻¹ (62% O and 35% Al). The lowest vibration that adds 0.1 or more is at 158 cm⁻¹ (48% Cu, 29% Al and 23% O), and adds 0.25. The polar vibrations' mean frequency, weighted by what each adds and taken over inverse squares, is 411 cm⁻¹.", "Optical vibrations at Γ, without the longitudinal shift, in cm⁻¹: 158* (×2), 427 (×2), 465*, 507* (×2), 696*, 773. Those marked * are infrared-active. The lowest one's kinetic energy is 48% Cu, 29% Al and 23% O, and the highest one's 100% O. With the field that a long polar wave brings, the highest frequency in any direction is 881 cm⁻¹, and that vibration's kinetic energy is 63% O and 34% Al."]}, "run_times": {"this_calculation": ["Our DFT code, r²SCAN DFPT Γ-point phonons, permittivity and Born charges with their ground state (4 atoms, 400 k-points, further k-points of its own for the field's response): 13 s on 4 vCPUs (AMD EPYC)."]}}